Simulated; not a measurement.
{"formula": "UO2", "space_group": "Fm-3m", "property": "the elastic constants, and the bulk, shear and Young's moduli, in a hybrid", "method": {"name": "small strains in a hybrid, starting from the crystal as relaxed in PBE0", "program": "dft", "run_in": "PBE0", "in_general": "The crystal is strained slightly along each independent direction, in the hybrid that relaxed it and its own magnetic order. Each cell's atoms are relaxed on a coarse k-mesh, and r²SCAN's change of stress on a fine one corrects for that, except in a magnetic or correlated insulator, or where a strain nearly closes r²SCAN's gap. The moduli are Hill's means at 0 K. The DFT code relaxes the crystal and each strained cell's atoms, and gives the stresses. Our own scripts combine them and fit the constants."}, "caution": "Some of these results are doubtful; see the notes after them.", "structure": {"cell": {"a": 5.462}, "sites": [["U", "4a", 0, 0, 0], ["O", "8c", 0.25, 0.25, 0.25]], "relaxed_in": "PBE0", "starting_structure": "a measured one from the Crystallography Open Database"}, "values": {"bulk_modulus_in_GPa": null, "shear_modulus_in_GPa": null, "Young's_modulus_in_GPa": null}, "notes_on_the_results": {"notes": ["There are no reliable elastic constants in PBE0. A strained cell lies 4.3 meV per atom higher than it would if its stress were linear in the strain, so the stresses give no reliable elastic constants. That can happen where a strain lets an open shell's orbitals or spins settle into another state, or where the crystal is near an instability.", "A linear fit to the stresses all the same gives, in GPa, C₁₁ = 394, C₁₂ = 123, C₄₄ = 42.1 (atoms relaxed under strains of about 1%, averaged over magnetic domains). Hill's mean of those gives a bulk modulus of 214 GPa and a shear modulus of 68.7 GPa. These numbers may be far off, and don't count as results."]}, "run_times": {"this_calculation": ["PBE0 relaxation in a fixed cell for the elastic constants, 9 runs (6 atoms, 108 k-points, spin-polarised): from 2.4 min (1 step) to 11 min (4 steps) on 16 vCPUs, summing to 56 min."]}}